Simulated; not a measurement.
{"formula": "C15H14FNO2", "space_group": "C2", "property": "electric field gradients and quadrupole couplings", "method": {"name": "r²SCAN+rVV10", "program": "dft", "known_error": "In our tests on 74 crystals, 83 quadrupole couplings of various elements lay typically 10% from the measured ones, and within 25% four times in five, though small ones can be far off."}, "notes": ["The gradients are for atoms at rest. Vzz is the tensor's principal value of largest size. A coupling is the size of eQVzz/h, for the isotope's tabulated quadrupole moment Q (Stone, IAEA, INDC(NDS)-0833, 2021). A site's number counts its element's sites in the structure's order.", "Our tests had no ²H, and no ¹⁴N in a molecule. Where water or a CH₃, NH₃ or NH₄ group turns, a measured coupling is an average, and can be far smaller.", "The remaining notes are on the crystal's structure and ground state.", "In a crystal of molecules, the gap in r²SCAN+rVV10 was typically 35 to 45% narrower than by G₀W₀ in our tests."], "caution": "Some of these results are doubtful; see the notes after them.", "structure": {"cell": {"a": 19.687, "b": 5.386, "c": 12.637, "beta": 116.29}, "sites": [["C", "4c", 0.017, 0, 0.2757], ["C", "4c", 0.04, 0.049, 0.3959], ["C", "4c", 0.0342, 0.1669, 0.8138], ["C", "4c", 0.0454, 0.7906, 0.2415], ["C", "4c", 0.0902, 0.8917, 0.4807], ["C", "4c", 0.1009, 0.6426, 0.3292], ["C", "4c", 0.1119, 0.2903, 0.0093], ["C", "4c", 0.1212, 0.6901, 0.4474], ["C", "4c", 0.1793, 0.4669, 0.7464], ["C", "4c", 0.1771, 0.6852, 0.8023], ["C", "4c", 0.1858, 0.1688, 0.0907], ["C", "4c", 0.1863, 0.9437, 0.146], ["C", "4c", 0.193, 0.3282, 0.3755], ["C", "4c", 0.2461, 0.3415, 0.7716], ["C", "4c", 0.2545, 0.2845, 0.1152], ["H", "4c", 0.0163, 0.8622, 0.919], ["H", "4c", 0.0178, 0.2116, 0.4204], ["H", "4c", 0.0486, 0.3407, 0.7836], ["H", "4c", 0.084, 0.3593, 0.0621], ["H", "4c", 0.1064, 0.9249, 0.5733], ["H", "4c", 0.1226, 0.4515, 0.9657], ["H", "4c", 0.1233, 0.775, 0.7814], ["H", "4c", 0.1335, 0.849, 0.1263], ["H", "4c", 0.1611, 0.5695, 0.5146], ["H", "4c", 0.1751, 0.2163, 0.4309], ["H", "4c", 0.2137, 0.2075, 0.3274], ["H", "4c", 0.2378, 0.4563, 0.431], ["H", "4c", 0.2451, 0.1687, 0.7271], ["H", "4c", 0.2549, 0.4557, 0.0703], ["O", "4c", 0.0226, 0.7305, 0.1281], ["O", "4c", 0.1306, 0.4597, 0.2885], ["N", "4c", 0.0613, 0.1147, 0.9239], ["F", "4c", 0.1136, 0.3713, 0.6635]], "relaxed_in": "r²SCAN+rVV10", "starting_structure": "a measured one from the Crystallography Open Database"}, "values": {"sites": {"C1": {"Vzz_1e21_V_per_m2": 1.52, "asymmetry": 0.54}, "C2": {"Vzz_1e21_V_per_m2": 2.58, "asymmetry": 0.29}, "C3": {"Vzz_1e21_V_per_m2": 3.61, "asymmetry": 0.16}, "C4": {"Vzz_1e21_V_per_m2": -2.88, "asymmetry": 0.05}, "C5": {"Vzz_1e21_V_per_m2": 2.33, "asymmetry": 0.2}, "C6": {"Vzz_1e21_V_per_m2": -2.97, "asymmetry": 0.52}, "C7": {"Vzz_1e21_V_per_m2": 2.35, "asymmetry": 0.59}, "C8": {"Vzz_1e21_V_per_m2": 2.17, "asymmetry": 0.25}, "C9": {"Vzz_1e21_V_per_m2": -4.44, "asymmetry": 0.88}, "C10": {"Vzz_1e21_V_per_m2": 2.25, "asymmetry": 0.22}, "C11": {"Vzz_1e21_V_per_m2": 2.59, "asymmetry": 0.34}, "C12": {"Vzz_1e21_V_per_m2": 3.12, "asymmetry": 0.16}, "C13": {"Vzz_1e21_V_per_m2": 4.47, "asymmetry": 0.12}, "C14": {"Vzz_1e21_V_per_m2": 2.32, "asymmetry": 0.26}, "C15": {"Vzz_1e21_V_per_m2": 2.89, "asymmetry": 0.07}, "H1": {"Vzz_1e21_V_per_m2": 2.05, "asymmetry": 0.26, "isotope": "2H", "quadrupole_coupling_size_MHz": 0.141, "highest_NQR_line_MHz": 0.115}, "H2": {"Vzz_1e21_V_per_m2": 2.89, "asymmetry": 0.08, "isotope": "2H", "quadrupole_coupling_size_MHz": 0.199, "highest_NQR_line_MHz": 0.153}, "H3": {"Vzz_1e21_V_per_m2": 2.64, "asymmetry": 0.06, "isotope": "2H", "quadrupole_coupling_size_MHz": 0.183, "highest_NQR_line_MHz": 0.14}, "H4": {"Vzz_1e21_V_per_m2": 2.57, "asymmetry": 0.05, "isotope": "2H", "quadrupole_coupling_size_MHz": 0.178, "highest_NQR_line_MHz": 0.135}, "H5": {"Vzz_1e21_V_per_m2": 2.92, "asymmetry": 0.07, "isotope": "2H", "quadrupole_coupling_size_MHz": 0.202, "highest_NQR_line_MHz": 0.155}, "H6": {"Vzz_1e21_V_per_m2": 2.61, "asymmetry": 0.07, "isotope": "2H", "quadrupole_coupling_size_MHz": 0.18, "highest_NQR_line_MHz": 0.139}, "H7": {"Vzz_1e21_V_per_m2": 2.86, "asymmetry": 0.06, "isotope": "2H", "quadrupole_coupling_size_MHz": 0.197, "highest_NQR_line_MHz": 0.151}, "H8": {"Vzz_1e21_V_per_m2": 2.76, "asymmetry": 0.05, "isotope": "2H", "quadrupole_coupling_size_MHz": 0.19, "highest_NQR_line_MHz": 0.145}, "H9": {"Vzz_1e21_V_per_m2": 2.93, "asymmetry": 0.08, "isotope": "2H", "quadrupole_coupling_size_MHz": 0.203, "highest_NQR_line_MHz": 0.156}, "H10": {"Vzz_1e21_V_per_m2": 2.65, "asymmetry": 0.08, "isotope": "2H", "quadrupole_coupling_size_MHz": 0.183, "highest_NQR_line_MHz": 0.141}, "H11": {"Vzz_1e21_V_per_m2": 2.77, "asymmetry": 0.09, "isotope": "2H", "quadrupole_coupling_size_MHz": 0.191, "highest_NQR_line_MHz": 0.148}, "H12": {"Vzz_1e21_V_per_m2": 2.69, "asymmetry": 0.08, "isotope": "2H", "quadrupole_coupling_size_MHz": 0.186, "highest_NQR_line_MHz": 0.143}, "H13": {"Vzz_1e21_V_per_m2": 2.91, "asymmetry": 0.06, "isotope": "2H", "quadrupole_coupling_size_MHz": 0.201, "highest_NQR_line_MHz": 0.154}, "H14": {"Vzz_1e21_V_per_m2": 2.83, "asymmetry": 0.07, "isotope": "2H", "quadrupole_coupling_size_MHz": 0.196, "highest_NQR_line_MHz": 0.15}, "O1": {"Vzz_1e21_V_per_m2": 13.5, "asymmetry": 0.4, "isotope": "17O", "quadrupole_coupling_size_MHz": 8.38, "highest_NQR_line_MHz": 2.44}, "O2": {"Vzz_1e21_V_per_m2": 17.4, "asymmetry": 0.72, "isotope": "17O", "quadrupole_coupling_size_MHz": 10.8, "highest_NQR_line_MHz": 2.98}, "N": {"Vzz_1e21_V_per_m2": -7.48, "asymmetry": 0.05, "Vzz_axis": "at 52° to its shortest bond (to C)", "isotope": "14N", "quadrupole_coupling_size_MHz": 3.7, "highest_NQR_line_MHz": 2.82}, "F": {"Vzz_1e21_V_per_m2": 27.3, "asymmetry": 0.16}}}, "ground_state": {"method": "r²SCAN+rVV10", "program": "dft", "energy_above_hull_meV_per_atom": 245, "magnetic_order": "none"}, "notes_on_the_results": {"notes": ["Among the atoms of N, Vzz lies along 2 different directions.", "By Löwdin's projections, N's p orbital along the axis of Vzz holds 1.53 electrons, and the two across it 1.19 each on average. These counts move charge from anions to cations, so they compare only between sites with like neighbours, and to about 0.03 electron. In our tests such counts followed large changes of a gradient, but not always those of about 10%.", "Where the asymmetry is near 1, Vzz's sign and axis say little.", "The remaining notes are on the crystal's structure and ground state.", "Its volume ends 8% smaller than in the measured structure from which it began. The calculation leaves out thermal and zero-point expansion."]}, "run_times": {"this_property": ["r²SCAN+rVV10 single point with electric field gradients (66 atoms, 81 k-points): 29 s on 16 vCPUs (Intel Xeon).", "r²SCAN+rVV10 single point (66 atoms, 81 k-points): 31 s on 16 vCPUs (AMD EPYC).", "Together these used 16 vCPU-minutes."]}}